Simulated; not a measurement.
{"formula": "PuSn2I6", "space_group": "C2/m", "property": "magnetic ground state among collinear orders", "method": {"name": "r²SCAN+rVV10", "program": "dft", "known_error": "On compounds of Ce, Yb and the actinides in our tests, it told rightly whether a magnet has a net moment or is an antiferromagnet in 29 of 41, and gave moments to 30 of 43 that have no magnetic order."}, "notes": ["The moments are spins alone, and a site's is that within a sphere whose radius is about 0.4 of its atom's shortest bond.", "The values with spin–orbit coupling rest on a further run, with no atom moved and the spins started along c. All the others leave it out. A small change in an actinide's spin doesn't show that the coupling matters little.", "The polarisation is averaged over about 0.1 eV.", "A partly filled 5f shell has several states in r²SCAN, and a calculation can end in one that is up to 0.1 eV per atom above the lowest, with another gap and another ranking of the magnetic orders. In our tests, r²SCAN's volumes for metals with moments on plutonium ran from 6% too small to 10% too large.", "The moments on plutonium are the spins alone, without the orbital moment, which opposes the spin and is usually as large or larger. The real moments on plutonium, and their order, may be quite different, and in many such metals they vanish. With five 5f electrons plutonium's real moment is about 1 μB at most, and with six it is zero, so a larger spin here doesn't mean a larger real moment.", "Without a U, r²SCAN+rVV10 can turn an insulating oxide or halide with moments into a metal.", "r²SCAN+rVV10 can give a metal moments that are too large, or that the real one lacks, and can choose the wrong order."], "caution": "Some of these results are doubtful; see the notes after them.", "values": {"magnetic_order": "ferromagnetic", "kind_of_order_is_decided_in_this_method": false, "net_moment_μB_per_formula_unit": 5.99, "magnetisation_T": 0.19, "site_moments_μB": {"Pu": 5.55}, "spin_polarisation_at_fermi_level_percent": 62, "with_spin_orbit": {"sizes_of_spin_moments_μB": {"Pu": 5.35}, "net_spin_moment_μB_per_formula_unit": 5.82}, "without_it_on_the_same_k_points": {"sizes_of_spin_moments_μB": {"Pu": 5.55}, "net_spin_moment_μB_per_formula_unit": 6.0}, "list_of_orders": [{"order": "spins opposed in none of the Pu–Pu pairs at 4.52 Å, none at 8.32 Å and half at 10.50 Å", "energy_meV_per_magnetic_atom": -1.0}, {"order": "spins opposed in none of the Pu–Pu pairs at 4.52 Å, half at 8.32 Å and all at 10.50 Å", "energy_meV_per_magnetic_atom": -0.9}, {"order": "spins opposed in none of the Pu–Pu pairs at 4.52 Å, none at 8.32 Å and all at 10.50 Å", "energy_meV_per_magnetic_atom": 0.0}, {"order": "parallel spins", "energy_meV_per_magnetic_atom": 0}, {"order": "spins opposed in all of the Pu–Pu pairs at 4.52 Å, half at 8.32 Å and all at 10.50 Å", "energy_meV_per_magnetic_atom": 5.0}]}, "structure": {"cell": {"a": 16.016, "b": 4.523, "c": 10.496, "beta": 101.78}, "sites": [["Pu", "2a", 0, 0, 0], ["Sn", "4i", 0.3321, 0, 0.6651], ["I", "4i", 0.0249, 0, 0.311], ["I", "4i", 0.3106, 0, 0.3572], ["I", "4i", 0.3564, 0, 0.9751]], "relaxed_in": "r²SCAN+rVV10", "starting_structure": "a calculated one from the Alexandria database"}, "ground_state": {"method": "r²SCAN+rVV10", "program": "dft", "energy_above_hull_meV_per_atom": 89}, "notes_on_the_results": {"notes": ["By their coarse meshes of k-points, the list's energies can be several meV off.", "The magnetic order is undecided, since the lowest states are too close to rank with confidence. One of them has opposed spins and no net moment, and the values are for another.", "This is the lowest state found from nine collinear starts. The list's distances and energies, per Pu, are from rougher runs with fewer k-points, on the structure relaxed from parallel spins. With the full k-points, and relaxed only where that promised a gain, the best other state lies 0.1 meV per Pu higher. The list leaves out further states, from +0.5 up.", "It isn't a half-metal: the majority spin has a gap of 0.07 eV, but the bands that touch have opposite spins. DFT can miss strong correlation in the 5f bands of plutonium, so the real states at the Fermi level may be quite different.", "Spin–orbit coupling takes the ground state's density of states at the Fermi level from 0.14 to 0.18 per eV per atom."]}}